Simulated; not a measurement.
{"formula": "Y4AuBiSe2", "space_group": "P2/m", "property": "optical response and colour of a metal", "method": {"name": "r²SCAN+rVV10", "program": "dft", "known_error": "In our tests on 21 metals, its reflectance near 633 nm missed the measured one by 4 percentage points in the median, but by 19 to 28 in copper, TiN and AuAl₂, and in an earlier test by 38 in VN."}, "notes": ["The spectrum is that of independent particles, without local fields or spin–orbit coupling. The free electrons' damping isn't calculated, but taken as 0.1 eV. The transitions between bands are smeared by 0.1 eV, and their lifetimes, which would smooth peaks and dips, are left out.", "A reflectance is a flat surface's at normal incidence, and the colour is that of its mirror reflection in daylight. They and ε are means over polarisations. The film is free-standing and has that mean ε, and the sunlight is AM1.5G. The sphere is far smaller than the wavelength, and a value for a range is a mean over photon energy.", "The lowest plasmon is taken as the first energy at which ε₁ rises through zero with an ε₂ under 2, or under 5 if that zero is sharp. The strongest peak of energy loss can lie far higher. Over 8 eV ε₁ often grazes zero, so the plasmon can be many eV wide, and another zero could have counted. Its energy hasn't been tested against measurement."], "structure": {"cell": {"a": 7.139, "b": 4.124, "c": 7.476, "beta": 108.49}, "sites": [["Y", "2m", 0.235, 0, 0.7377], ["Y", "2n", 0.2377, 0.5, 0.2538], ["Au", "1a", 0, 0, 0], ["Bi", "1e", 0.5, 0.5, 0], ["Se", "1f", 0, 0.5, 0.5], ["Se", "1g", 0.5, 0, 0.5]], "relaxed_in": "r²SCAN+rVV10", "starting_structure": "a calculated one from the Alexandria database"}, "values": {"unscreened_plasma_energy_of_free_electrons_eV": 2.75, "least_unscreened_plasma_energy_over_polarisations_eV": 2.34, "polarisation_of_plasmon_and_onset": "in the direction in which the crystal conducts best", "lowest_plasmon_eV": 15.13, "interband_onset_eV": null, "reflectance_percent": {"450 nm": 34, "550 nm": 32, "633 nm": 31, "650 nm": 32}, "permittivity_at_633_nm": {"ε1": 2.9, "ε2": 7.1}, "interband_ε2": {"0.5 eV": 35, "0.75 eV": 30, "1 eV": 21, "1.25 eV": 13, "1.5 eV": 11, "2 eV": 7.0, "3 eV": 7.8, "5 eV": 9.9}, "colour_CIELAB": {"L*": 63, "a*": 0, "b*": -2, "C*": 2}, "sunlight_absorbed_by_an_opaque_piece_percent": 57, "daylight_through_a_10_nm_film_percent": 48, "width_of_hyperbolic_range_eV": 0.0, "absorption_of_a_small_sphere_in_water_um2_per_um3": {"400 to 700 nm": 19, "700 to 1350 nm": 11}, "mean_interband_ε2_from_800_to_2500_nm": 21}, "ground_state": {"method": "r²SCAN+rVV10", "program": "dft", "energy_above_hull_meV_per_atom": 79, "magnetic_order": "none"}, "notes_on_the_results": {"notes": ["The free electrons' plasma energy is 2.75 eV (3.1 nearly perpendicular to the bc plane, 2.8 along b and 2.3 at 7° from c). The plasmon is given for light polarised in the direction in which the crystal conducts best. That polarisation's ε₁ first rises through zero at 1.66 eV, but with an ε₂ of 7.6 that is too damped to count as a plasmon. The lowest zero that is sharp, or has little loss, is the plasmon at 15.13 eV.", "Up to 8 eV, the mean ε₂ of the transitions between bands has a local peak of 9.9 at 5.0 eV. For light polarised in the direction in which the crystal conducts best, the ε₂ of the transitions between bands is already over 1 at 0.3 eV, the lowest energy that is looked at, so no onset is given. A clear window, in which it stays under 1 just above the plasmon, is looked for only where the plasmon lies under 5 eV.", "At 633 nm, depending on the polarisation, the reflectance runs from 29 to 33%, a contrast of 4 points.", "Between 0.5 and 5 eV, a small sphere of it in water absorbs with its most prominent peak at 3.64 eV, where its cross-section for each volume is 28 μm² per μm³ and ε is 3.0 + 6.5i for the polarisation that absorbs most. By 5 eV that cross-section has risen further, to 43. The sphere's plasmon needs ε₁ near −3.5 and a small ε₂.", "From 5.98 eV to 6.97 eV, ε₁ is negative for one polarisation and positive for another, and that is the widest of several such stretches. But to count as hyperbolic it has to be larger in size than ε₂ in both, and no such range is 0.05 eV wide. Within that stretch it comes nearest at 6.69 eV, where ε is −1.4 + 5.8i along b and 1.6 + 6.7i nearly perpendicular to the ab plane."]}, "run_times": {"this_property": ["r²SCAN+rVV10 single point with independent-particle optics (8 atoms, 288 k-points, 144-point k-mesh for the optics, 134 bands, k·p interpolation between the k-points): 41 s on 16 vCPUs (AMD EPYC)."]}}